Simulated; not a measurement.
{"material": "amorphous SiO₂/largely crystalline HfO₂ with an oxide layer of 50% Li and 50% Nb", "family": "dipole layers between amorphous silica and largely crystalline hafnia", "design": {"dopant": "Li", "codopant": "Nb", "share": 50}, "added_cations_1e14_per_cm2": {"Li": 3.63, "Nb": 3.63}, "method": "Learned potentials made this structure. NEP89 quenched the two films, and PET-MAD relaxed them, and then, with every mass set to 25 u, melted the middle of the stack at 5000 K, held it at 3200 K for 4.5 ps, cooled it to 1400 K in 9 ps and then to 100 K, and relaxed it. r²SCAN at 500 eV (PAW, Γ point, dipole correction) then relaxed it for up to 12 steps, towards 0.12 eV/Å. Atoms tagged 0 stayed where the potentials put them, and those tagged 2 moved as one body. The undoped stacks' and crystalline oxides' values were calculated beforehand in the DFT code, with the same PAW files. A threshold shift is the vacuum step of a blank, which is the same stack with a layer of HfO₂, less this stack's.", "check_against_measurements": "This method missed its check: for six elements, differences between mean shifts were 0.32 V off, where 0.25 was allowed and predicting no change gives 0.44. That supports a large change's direction, and not its size. The other quantities are unchecked. No measured shift was compared for Li. No measured shift was compared for Nb.", "limits": "There is no silicon channel, gate metal or fixed charge, and the layer was put at the interface by hand. The potentials have no explicit long-range electrostatics. PET-MAD's energies favour large dipoles more than r²SCAN's do, so it probably exaggerates differences between layers. The slab's free faces can set its gap. The melt's height is fixed by an assumed volume for each oxide, which the added thickness mostly repeats.", "note": "This is one small glass. Its step scatters from glass to glass by 0.6 to 1.2 V, depending on the layer, so only the mean of many is a prediction. A state's shares are as the DFT code divides it among the atoms, and another division would give other shares.", "zero_of_the_shifts": "The blank only adds HfO₂ to HfO₂, which should shift nothing, yet its vacuum step lies 0.26 ± 0.05 V from that of the stack with no layer, for an unknown cause. So the zero of these shifts is unsure by about that much, and those from the blank were mostly more negative than the measured ones.", "threshold_shift_of_all_cells_V": {"mean": -0.575, "standard_error": 0.079, "cells": 125, "mean_from_the_stack_with_no_layer": -0.315}, "r2SCAN": {"vacuum_step_hafnia_less_silica_eV": -0.372, "slab_gap_eV": 2.97, "highest_filled_state_shares": {"Si": 0.0, "O": 0.96, "Hf": 0.04, "Li": 0.0, "Nb": 0.0}, "lowest_empty_state_shares": {"Si": 0.02, "O": 0.32, "Hf": 0.01, "Li": 0.0, "Nb": 0.64}, "threshold_shift_V": -1.494, "largest_force_left_eV_per_angstrom": 0.412, "dopants": {"Li": {"effective_coordination_number": 3.48, "oxygen_bond_angstrom": 2.043, "share_of_its_oxygens_on_Si": 0.5, "share_of_its_oxygens_on_Hf": 0.43}, "Nb": {"effective_coordination_number": 4.33, "oxygen_bond_angstrom": 1.917, "share_of_its_oxygens_on_Si": 0.53, "share_of_its_oxygens_on_Hf": 0.53}}, "Si_O_Si_bridges": 42, "oxygens_on_one_Si": 13, "O_O_bonds": 0}, "structure_from_the_learned_potentials": {"cell_angstrom": [10.5, 10.5, 29.0], "elements": "Si O O O O Si O Si O O O O O O O O Si O O O O Si Si O Si Si Si Si O O O O O O O O O Si O O O Si Si O O O Si O Si Si Si Si O O Si O O O O O O O Si Si O O Si Si O Si O O O O O O O Hf O O O O O O Hf Hf Hf Hf Hf Hf Hf O O Hf Hf Hf Hf Hf Hf Hf Hf Hf Hf O O O O O Hf O O O Hf O O Hf O O O O O O O O O O O O O Hf O O Hf O O O O O Hf O O O O O Li O O O Li Nb O O O Li Nb O Nb Nb O O O O Li O", "tags": "00000110011001011111111110001000100000011011111001110100100101001111111022111212111212111222212111111221221221112122111222122212221122221112211211111111111111111111", "positions_angstrom": [[9.438, 1.567, 7.542], [3.667, 6.087, 7.702], [10.252, 8.343, 5.922], [7.912, 2.169, 7.695], [0.241, 3.894, 8.823], [10.39, 7.581, 12.289], [4.169, 5.477, 11.605], [0.986, 3.529, 7.45], [6.335, 0.138, 7.457], [2.064, 3.515, 19.979], [3.83, 1.399, 10.787], [3.45, 8.221, 9.225], [4.907, 9.695, 5.565], [1.206, 1.58, 11.289], [9.073, 8.654, 8.421], [7.588, 1.92, 14.286], [8.895, 2.828, 14.651], [5.266, 3.74, 10.229], [1.179, 5.506, 10.681], [10.046, 0.551, 17.809], [9.488, 6.283, 12.56], [8.687, 9.575, 11.807], [5.552, 5.23, 10.779], [8.595, 6.855, 16.134], [10.289, 5.01, 9.919], [6.342, 1.71, 7.812], [2.511, 9.424, 8.635], [1.383, 8.343, 6.125], [4.28, 3.699, 14.92], [2.467, 2.821, 7.572], [5.47, 8.047, 7.505], [5.261, 2.635, 6.996], [6.997, 5.322, 11.533], [9.355, 0.16, 6.762], [1.267, 4.969, 6.776], [10.402, 2.577, 6.686], [9.43, 6.233, 9.162], [3.481, 10.419, 5.977], [10.253, 1.352, 8.936], [1.626, 10.191, 9.722], [5.466, 6.462, 9.651], [2.72, 5.62, 6.455], [2.242, 9.541, 16.088], [9.31, 4.336, 11.018], [6.033, 1.552, 9.399], [3.361, 6.439, 13.856], [9.976, 0.42, 16.192], [7.583, 8.795, 6.176], [6.082, 9.27, 6.641], [5.262, 2.172, 10.653], [2.676, 1.006, 11.893], [9.225, 7.746, 9.715], [2.229, 6.995, 5.691], [9.608, 0.075, 10.965], [9.071, 9.065, 6.832], [2.196, 9.582, 5.406], [10.0, 1.79, 15.249], [1.453, 8.596, 7.731], [3.56, 4.339, 5.789], [8.045, 8.385, 10.787], [3.37, 10.364, 7.617], [0.001, 7.971, 10.693], [4.518, 7.212, 8.514], [3.714, 2.834, 6.475], [6.066, 1.996, 12.066], [9.607, 8.854, 12.936], [6.673, 1.055, 13.238], [8.457, 4.975, 12.444], [2.45, 1.695, 16.358], [0.406, 0.648, 10.203], [3.262, 10.048, 14.879], [3.457, 1.497, 5.546], [0.21, 9.866, 21.567], [3.714, 2.092, 21.775], [0.761, 10.075, 15.714], [5.991, 9.153, 16.897], [6.871, 4.176, 17.662], [7.213, 0.62, 23.156], [2.264, 7.97, 15.598], [7.209, 9.866, 21.569], [5.63, 3.479, 19.967], [9.038, 5.958, 19.784], [0.447, 3.189, 18.007], [5.461, 7.027, 23.587], [7.207, 4.991, 19.535], [3.712, 0.618, 23.154], [5.404, 7.494, 18.086], [5.635, 2.561, 18.174], [1.669, 6.812, 17.43], [1.961, 8.457, 22.052], [8.962, 3.21, 22.071], [8.96, 4.584, 23.541], [1.962, 1.77, 23.591], [9.13, 7.287, 18.284], [5.461, 8.457, 22.051], [0.298, 9.766, 19.349], [2.233, 2.282, 18.252], [3.825, 1.764, 14.983], [3.791, 5.426, 15.574], [3.626, 4.992, 19.502], [3.496, 10.023, 19.468], [7.21, 5.876, 23.166], [3.71, 5.877, 23.165], [5.058, 8.733, 19.592], [8.96, 7.026, 23.587], [5.46, 9.831, 23.518], [8.886, 3.45, 19.877], [1.959, 4.584, 23.54], [5.462, 3.209, 22.072], [7.194, 1.158, 17.861], [10.402, 5.777, 17.725], [1.723, 0.755, 19.451], [0.211, 5.876, 23.164], [7.445, 10.327, 12.475], [3.709, 4.617, 21.586], [0.212, 0.62, 23.155], [7.21, 6.748, 18.236], [5.642, 0.433, 14.292], [1.942, 8.712, 19.953], [0.21, 4.618, 21.585], [5.461, 4.585, 23.54], [7.212, 4.619, 21.585], [1.865, 5.948, 19.309], [0.211, 2.095, 21.776], [8.964, 9.829, 23.52], [1.96, 7.026, 23.585], [5.696, 6.199, 16.004], [3.711, 7.34, 21.77], [0.21, 7.34, 21.768], [8.961, 8.456, 22.052], [8.507, 10.249, 15.847], [9.123, 8.697, 19.781], [1.963, 3.209, 22.071], [8.962, 1.769, 23.593], [7.211, 7.34, 21.769], [7.213, 2.094, 21.777], [5.353, 6.026, 19.631], [3.715, 6.491, 17.616], [0.144, 4.578, 19.457], [5.464, 1.769, 23.594], [1.962, 9.832, 23.52], [8.748, 3.916, 15.826], [0.334, 8.357, 17.815], [3.706, 9.865, 21.567], [6.136, 8.111, 11.608], [3.831, 3.726, 17.924], [9.204, 3.598, 13.242], [2.987, 1.821, 13.2], [0.293, 3.192, 12.207], [7.483, 5.497, 15.799], [1.439, 7.417, 12.753], [7.571, 5.328, 13.929], [2.893, 9.521, 17.548], [0.225, 4.295, 16.462], [3.121, 8.547, 13.565], [1.899, 5.286, 16.154], [6.694, 0.218, 16.317], [2.39, 5.61, 12.251], [4.719, 8.433, 12.866], [5.303, 1.608, 16.39], [1.741, 4.214, 13.032], [2.53, 9.914, 12.277], [9.14, 2.155, 18.45], [4.197, 1.29, 18.886]]}, "structure_after_r2SCAN": {"cell_angstrom": [10.5, 10.5, 29.0], "elements": "Si O O O O Si O Si O O O O O O O O Si O O O O Si Si O Si Si Si Si O O O O O O O O O Si O O O Si Si O O O Si O Si Si Si Si O O Si O O O O O O O Si Si O O Si Si O Si O O O O O O O Hf O O O O O O Hf Hf Hf Hf Hf Hf Hf O O Hf Hf Hf Hf Hf Hf Hf Hf Hf Hf O O O O O Hf O O O Hf O O Hf O O O O O O O O O O O O O Hf O O Hf O O O O O Hf O O O O O Li O O O Li Nb O O O Li Nb O Nb Nb O O O O Li O", "tags": "00000110011001011111111110001000100000011011111001110100100101001111111022111212111212111222212111111221221221112122111222122212221122221112211211111111111111111111", "positions_angstrom": [[9.438, 1.567, 7.542], [3.667, 6.087, 7.702], [10.252, 8.343, 5.922], [7.912, 2.169, 7.695], [0.241, 3.894, 8.823], [10.38, 7.637, 12.232], [4.209, 5.653, 11.698], [0.986, 3.529, 7.45], [6.335, 0.138, 7.457], [1.929, 3.922, 19.824], [3.815, 1.375, 10.72], [3.45, 8.221, 9.225], [4.907, 9.695, 5.565], [1.188, 1.556, 11.285], [9.073, 8.654, 8.421], [7.512, 2.04, 14.276], [8.787, 3.003, 14.609], [5.12, 3.774, 10.283], [1.172, 5.506, 10.698], [9.956, 0.958, 17.723], [9.474, 6.336, 12.487], [8.624, 9.583, 11.779], [5.483, 5.277, 10.75], [8.364, 7.085, 16.094], [10.3, 5.026, 9.915], [6.342, 1.71, 7.812], [2.511, 9.424, 8.635], [1.383, 8.343, 6.125], [4.085, 3.874, 14.758], [2.467, 2.821, 7.572], [5.47, 8.047, 7.505], [5.261, 2.635, 6.996], [6.942, 5.392, 11.495], [9.355, 0.16, 6.762], [1.267, 4.969, 6.776], [10.402, 2.577, 6.686], [9.43, 6.233, 9.162], [3.481, 10.419, 5.977], [10.253, 1.352, 8.936], [1.615, 10.187, 9.717], [5.448, 6.387, 9.558], [2.72, 5.62, 6.455], [2.186, 9.839, 16.044], [9.259, 4.369, 10.972], [6.045, 1.626, 9.396], [3.185, 6.516, 13.951], [9.915, 0.694, 16.134], [7.583, 8.795, 6.176], [6.082, 9.27, 6.641], [5.214, 2.196, 10.633], [2.678, 1.006, 11.85], [9.218, 7.749, 9.714], [2.229, 6.995, 5.691], [9.56, 0.093, 10.948], [9.071, 9.065, 6.832], [2.196, 9.582, 5.406], [9.949, 2.019, 15.153], [1.453, 8.596, 7.731], [3.56, 4.339, 5.789], [8.06, 8.374, 10.778], [3.37, 10.364, 7.617], [0.029, 8.002, 10.64], [4.518, 7.212, 8.514], [3.714, 2.834, 6.475], [6.027, 2.031, 12.041], [9.582, 8.886, 12.903], [6.647, 1.117, 13.213], [8.43, 5.052, 12.364], [2.401, 1.886, 16.304], [0.381, 0.627, 10.202], [3.223, 10.262, 14.852], [3.457, 1.497, 5.546], [0.015, 10.353, 21.448], [3.519, 2.579, 21.656], [0.704, 10.359, 15.677], [5.853, 9.579, 16.863], [6.738, 4.625, 17.561], [7.018, 1.107, 23.036], [2.124, 8.252, 15.557], [7.014, 10.353, 21.449], [5.4, 3.966, 19.809], [8.851, 6.399, 19.655], [0.279, 3.589, 17.878], [5.266, 7.514, 23.467], [6.999, 5.504, 19.444], [3.517, 1.106, 23.035], [5.17, 8.002, 18.101], [5.561, 2.911, 18.084], [1.514, 7.172, 17.362], [1.766, 8.944, 21.932], [8.767, 3.698, 21.952], [8.765, 5.072, 23.421], [1.768, 2.257, 23.472], [8.938, 7.708, 18.157], [5.267, 8.944, 21.932], [0.118, 10.171, 19.261], [2.059, 2.694, 18.102], [3.769, 1.923, 14.9], [3.662, 5.463, 15.727], [3.489, 5.39, 19.37], [3.324, 10.493, 19.393], [7.016, 6.364, 23.046], [3.516, 6.364, 23.046], [4.916, 9.221, 19.592], [8.766, 7.513, 23.467], [5.265, 10.318, 23.399], [8.704, 3.896, 19.756], [1.764, 5.072, 23.421], [5.268, 3.696, 21.953], [7.122, 1.569, 17.794], [10.223, 6.18, 17.63], [1.587, 1.171, 19.288], [0.016, 6.363, 23.045], [7.463, 10.401, 12.519], [3.514, 5.104, 21.467], [0.017, 1.107, 23.035], [6.979, 7.292, 18.208], [5.596, 0.566, 14.294], [1.777, 9.167, 19.849], [0.015, 5.105, 21.465], [5.266, 5.072, 23.42], [7.017, 5.106, 21.466], [1.704, 6.35, 19.23], [0.017, 2.582, 21.656], [8.769, 10.316, 23.4], [1.765, 7.513, 23.465], [5.539, 6.364, 15.767], [3.517, 7.827, 21.65], [0.015, 7.827, 21.648], [8.767, 8.943, 21.932], [8.449, 10.49, 15.856], [8.933, 9.137, 19.654], [1.768, 3.696, 21.952], [8.767, 2.256, 23.474], [7.016, 7.827, 21.649], [7.018, 2.582, 21.658], [5.155, 6.51, 19.604], [3.59, 6.849, 17.568], [-0.046, 4.992, 19.336], [5.269, 2.256, 23.474], [1.768, 10.319, 23.4], [8.56, 4.084, 15.771], [0.184, 8.742, 17.74], [3.512, 10.352, 21.447], [6.281, 7.028, 12.92], [3.719, 4.164, 17.668], [9.117, 3.713, 13.195], [2.982, 1.918, 13.1], [0.302, 3.218, 12.224], [7.3, 5.699, 15.732], [1.41, 7.483, 12.724], [7.491, 5.53, 13.823], [2.892, 9.732, 17.492], [0.033, 4.722, 16.366], [3.088, 8.611, 13.657], [1.729, 5.588, 16.155], [6.647, 0.57, 16.235], [2.366, 5.676, 12.327], [4.776, 8.413, 13.307], [5.315, 2.04, 16.246], [1.651, 4.299, 13.086], [2.619, 9.924, 12.261], [8.979, 2.6, 18.276], [4.073, 1.727, 18.743]]}, "run_times": ["melt and quench of 2 cells with the learned potential PET-MAD, 64 runs (164 atoms): 2,127 to 5,883 s each on 4 vCPUs (AMD EPYC, Intel Xeon).", "r²SCAN relaxation, 125 runs (164 atoms): 100 to 627 s each on 16 vCPUs (AMD EPYC, Intel Xeon).", "HSE06 single point, 4 runs (164 atoms): 667 to 823 s each on 16 vCPUs (AMD EPYC, Intel Xeon)."]}